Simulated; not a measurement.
{"formula": "BaAg3Ga2", "space_group": "C2/m", "property": "plasma frequency and Fermi velocity", "method": {"name": "r²SCAN", "program": "The DFT code and BoltzTraP2 26.3.1", "known_error": "In our tests on 28 metals, its plasma frequencies missed the measured ones by 13% in the median and were mostly too high, most of all in the magnets Fe and FeSn, at 1.7 and 2.6 times the measured."}, "notes": ["BoltzTraP2 interpolated the bands from 5330 irreducible k-points. The sums over the Fermi surface are at 300 K, without spin–orbit coupling. The plasma frequency is Drude's, unscreened. All electrons are taken to have one mean free path λ, which isn't calculated. Correlations that make electrons heavier are left out."], "values": {"plasma_frequency_eV": 3.71, "rms_fermi_velocity_1e5_m_per_s": 4.9, "resistivity_times_mean_free_path_1e-16_ohm_m2": 19.1, "lowest_plasma_frequency_eV": 2.87, "highest_plasma_frequency_eV": 4.52, "resistivity_times_mean_free_path_along_best_axis_1e-16_ohm_m2": 13.5, "resistivity_times_mean_free_path_along_worst_axis_1e-16_ohm_m2": 30.1}, "structure": {"cell": {"a": 17.046, "b": 4.432, "c": 7.938, "beta": 114.62}, "sites": [["Ba", "4i", 0.155, 0, 0.0693], ["Ag", "4i", 0.033, 0, 0.3626], ["Ag", "4i", 0.3181, 0, 0.5601], ["Ag", "4i", 0.4117, 0, 0.3398], ["Ga", "4i", 0.1855, 0, 0.6545], ["Ga", "4i", 0.4808, 0, 0.8263]], "relaxed_in": "r²SCAN", "starting_structure": "a calculated one from the Alexandria database"}, "ground_state": {"method": "r²SCAN", "program": "dft", "energy_above_hull_meV_per_atom": 58, "magnetic_order": "none"}, "notes_on_the_results": {"notes": ["The plasma frequency is 4.52 eV along b, 3.55 at 6° from a and 2.87 at 6° from the normal to the ab plane, with a root mean square of 3.71. On their own k-mesh, these sums have 0.50 states per eV and atom at the Fermi level.", "The resistivity times λ is 13.5 × 10⁻¹⁶ Ω m² along b, 20.2 at 6° from a and 30.1 at 6° from the normal to the ab plane, with a harmonic mean of 19.1.", "The remaining notes are on the crystal's structure and ground state.", "Another structure of this formula, one from Alexandria in space group Cmcm, lies 32 meV per atom below the crystal."]}, "run_times": {"this_property": ["r²SCAN single point with band energies, 15 runs (12 atoms, 160 k-points): from 20 s (bands at 85 k-points) to 86 s (bands at 889 k-points) on 16 vCPUs, summing to 13 min.", "BoltzTraP2, band interpolation and Boltzmann transport, 4 runs (12 atoms, 8 bands): from 3 s (85 irreducible k-points) to 12 s (1,690 irreducible k-points) on 4 vCPUs (AMD EPYC), summing to 24 s.", "BoltzTraP2, band interpolation and Boltzmann transport (12 atoms, 8 bands, 5,330 irreducible k-points): 65 s on 32 vCPUs (Intel Xeon).", "Together these used 4.1 vCPU-hours."]}}